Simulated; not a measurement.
{"formula": "CaCo4Sn12", "space_group": "Im-3", "property": "magnetic ground state among collinear orders", "method": {"name": "r²SCAN", "program": "dft", "known_error": "On metals of V to Ni other than oxides and halides in our tests, it told rightly whether a magnet has a net moment or is an antiferromagnet in 82 of 96, made strong magnets' net moments 14% too large on average, and gave moments to 13 of 22 that have no magnetic order. Its competing phases and elements may have used any of our builds. Put on one zero, their energies agreed within 0.13 meV per atom in nine of ten, but about one magnetic run in fifty ended in another state."}, "notes": ["The moments are spins alone, and a site's is that within a sphere whose radius is about 0.4 of its atom's shortest bond.", "The values with spin–orbit coupling rest on a further run, with no atom moved and the spins started along c. All the others leave it out.", "r²SCAN puts the magnetic metals Cr, Fe and Co too low in energy beside many of their compounds, so one that has been made can seem unstable, most of all where that element is among its competing phases. r²SCAN puts grey tin, the reference for Sn, about 0.1 eV per atom too far below white tin, the metal (against the real difference in Mehl et al., arXiv:2010.07168). So a metal's formation energy can be about 0.1 eV too high for each Sn atom, as our fit to measured intermetallics also finds, with a wide scatter. That changes its energy above the hull only where elemental Sn is a competing phase.", "Plain r²SCAN's moments in the antiferromagnetic metals that we tested were about right where the measured ones are large, but 1 to 2 μB too high where those are about 2 μB or less. Plain r²SCAN also gives moments, small or large, to many metals that have no magnetic order."], "caution": "Some of these results are doubtful; see the notes after them.", "structure": {"cell": {"a": 9.189}, "sites": [["Ca", "2a", 0, 0, 0], ["Co", "8c", 0.25, 0.25, 0.25], ["Sn", "24g", 0, 0.1699, 0.3316]], "relaxed_in": "r²SCAN", "starting_structure": "a calculated one from the Alexandria database"}, "values": {"magnetic_order": "antiferromagnetic", "kind_of_order_is_decided_in_this_method": false, "net_moment_μB_per_formula_unit": 0.0, "site_moments_μB": {"Co": [0.76, -0.76]}, "with_spin_orbit": {"sizes_of_spin_moments_μB": {"Co": 0.75}}, "without_it_on_the_same_k_points": {"sizes_of_spin_moments_μB": {"Co": 0.78}}, "list_of_orders": [{"order": "the ground state's order (spins opposed in 1/3 of the Co–Co pairs at 4.59 Å and 2/3 at 6.50 Å)", "energy_meV_per_magnetic_atom": -3.2}, {"order": "parallel spins", "energy_meV_per_magnetic_atom": 0}, {"order": "spins opposed in 2/3 of the Co–Co pairs at 4.59 Å and half at 6.50 Å", "energy_meV_per_magnetic_atom": 18.1}, {"order": "spins opposed in all of the Co–Co pairs at 4.59 Å and none at 6.50 Å", "energy_meV_per_magnetic_atom": 24}]}, "ground_state": {"method": "r²SCAN", "program": "dft", "energy_above_hull_meV_per_atom": 141}, "notes_on_the_results": {"notes": ["By their coarse meshes of k-points, the list's energies can be several meV off.", "The magnetic order is undecided, since the lowest states are too close to rank with confidence. One of them has a net moment of 2.8 μB per formula unit, and the values are for another. Spins are opposed in 1/3 of the Co–Co pairs at 4.59 Å and in 2/3 at 6.50 Å. The spins form alternating (100) layers, 4.6 Å apart.", "This is the lowest state found from seven collinear starts. The list's distances and energies, per Co, are from rougher runs with fewer k-points, on the structure relaxed from parallel spins. With the full k-points, and relaxed only where that promised a gain, this state lies 2.4 meV per Co below parallel spins. Relaxing this order promised next to no gain, so its structure is the one to which the parallel start relaxed. The list leaves out further states, from +29 up."]}}